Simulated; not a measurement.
{"formula": "La2Co3IrSi4", "space_group": "P-4m2", "property": "orbital make-up of the electronic states", "method": {"name": "r²SCAN, with Löwdin's projections of the states", "program": "our DFT code", "known_error": "In our tests on 61 crystals, our DFT code and VASP agreed within 0.05 eV on a centre and 1 point on a share nine times in ten, but another choice of orbitals often changes a share by 10 to 60% of itself, and typically moves a centre by 0.1 eV, or by 0.3 for an early metal's d and 0.7 for a metal's p."}, "notes": ["Our DFT code projects the states on free atoms' orbitals, made orthogonal by Löwdin's method, and our own script averages over energy, so counts and shares are approximate.", "A shell's centre is the mean energy of the middle 80% of its filled states, over all its element's atoms, and its marks are the means around their 10% and 90% points. Its count includes its share of the bonds, so a formally empty shell has one too.", "Energies are from the Fermi level, and states are counted down to −12 eV, or −17 for La 5d and Si 3p. A shell may have gaps between its marks, so its centre is a mean and needn't be a level. Weight in a distant band can pull a mark far out, and the centre too.", "Densities of states are of both spins, and are converged to about 5%, except beside narrow peaks and in dips. Those at the Fermi level are averaged over about 0.1 eV, so beside a steep edge they take in its tail.", "The rest of the states lies in shells that aren't named, such as most elements' outer s, or in no orbital, as between the atoms. Most metals' empty p shells aren't projected on, so their neighbours' counts and shares take in part of that weight.", "The d shell of La is wide enough to take in part of the neighbours' states, so its weight in the filled states and at the Fermi level can be too high.", "The f shell of La is empty in the free atom, so its count is mixed in from other states, and its weight in the filled states and at the Fermi level depends much on the projection.", "These states are calculated without spin–orbit coupling, which would split Ir 5d.", "The remaining notes are on the crystal's structure and ground state.", "r²SCAN puts the magnetic metals Cr, Fe and Co too low in energy beside many of their compounds, so one that has been made can seem unstable, most of all where that element is among its competing phases.", "r²SCAN can give a metal moments that are too large, or that the real one lacks, and can choose the wrong order."], "caution": "The crystal's structure or ground state is in some doubt; see the notes after the results.", "values": {"filled_shells": {"La 5d": {"electrons_per_atom": 2.3, "centre_eV": -2.97, "lower_mark_eV": -8.3, "upper_mark_eV": -0.4}, "La 4f": {"electrons_per_atom": 0.2, "centre_eV": -2.12, "lower_mark_eV": -5.6, "upper_mark_eV": -0.3}, "Co 3d": {"electrons_per_atom": 7.9, "centre_eV": -2.02, "lower_mark_eV": -3.7, "upper_mark_eV": -0.9}, "Ir 5d": {"electrons_per_atom": 8.0, "centre_eV": -3.83, "lower_mark_eV": -6.1, "upper_mark_eV": -1.6}, "Si 3p": {"electrons_per_atom": 2.9, "centre_eV": -3.57, "lower_mark_eV": -6.9, "upper_mark_eV": -1.2}}, "states_at_the_fermi_level_per_eV_per_atom": 0.44, "mean_states_per_eV_per_atom_in_ranges_from_the_fermi_level": {"−1.5 to 0 eV": 0.82, "−0.3 to 0 eV": 0.54, "0 to 0.3 eV": 0.49, "0 to 1.5 eV": 0.56}, "shares_at_the_fermi_level_percent": {"Co 3d": 37, "La 5d": 25, "Si 3p": 19, "Ir 5d": 5, "La 4f": 3, "the rest": 11}, "states_at_the_fermi_level_per_eV_per_atom_of_its_element": {"La 5d": 0.54, "La 4f": 0.07, "Co 3d": 0.54, "Ir 5d": 0.22, "Si 3p": 0.21}}, "structure": {"cell": {"a": 4.031, "c": 10.187}, "sites": [["La", "2g", 0, 0.5, 0.2419], ["Co", "1a", 0, 0, 0], ["Co", "1b", 0.5, 0.5, 0], ["Co", "1c", 0.5, 0.5, 0.5], ["Ir", "1d", 0, 0, 0.5], ["Si", "2g", 0, 0.5, 0.6187], ["Si", "2g", 0, 0.5, 0.8926]], "relaxed_in": "r²SCAN", "starting_structure": "a guess, made by putting other elements into another crystal's structure, and relaxing or resizing it with learned potentials"}, "ground_state": {"method": "r²SCAN", "program": "our DFT code", "energy_above_hull_meV_per_atom": 1, "magnetic_order": "antiferromagnetic", "kind_of_order_is_decided_in_this_method": false}, "notes_on_the_results": {"notes": ["Within 1.5 eV of the Fermi level the density of states, per eV and atom and averaged over about 0.1 eV, is highest (1.62) at −1.40 eV. Within 1.5 eV of the Fermi level it is lowest (0.28) at the upper end of that range.", "The remaining notes are on the crystal's structure and ground state.", "The magnetic order is undecided, since the lowest states are too close to rank with confidence.", "In its magnetic order, a distortion strains the crystal by up to 0.5%, which is averaged out in the structure that is given."]}, "run_times": {"this_property": ["Our DFT code, r²SCAN single point with density of states (20 atoms, 144 k-points, 1,008-point k-mesh for the density of states, spin-polarised): 6.7 min on 16 vCPUs (AMD EPYC)."]}}